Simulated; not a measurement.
{"material": "amorphous SiO₂/largely crystalline HfO₂ with an oxide layer of Al, at 10.9×10¹⁴ cations/cm²", "family": "thinner and thicker dipole layers between amorphous silica and largely crystalline hafnia", "design": {"dopant": "Al", "codopant": null, "share": 50, "cations": 12}, "added_cations_1e14_per_cm2": {"Al": 10.88}, "method": "Learned potentials made this structure. NEP89 quenched the two films, and PET-MAD relaxed them, and then, with every mass set to 25 u, melted the middle of the stack at 5000 K, held it at 3200 K for 4.5 ps, cooled it to 1400 K in 9 ps and then to 100 K, and relaxed it. r²SCAN at 500 eV (PAW, Γ point, dipole correction) then relaxed it for up to 12 steps, towards 0.12 eV/Å. Atoms tagged 0 stayed where the potentials put them, and those tagged 2 moved as one body. The undoped stacks' and crystalline oxides' values were calculated beforehand in the DFT code, with the same PAW files. A threshold shift is the vacuum step of a blank, which is the same stack with a layer of HfO₂, less this stack's. The blank's layer has as many cations as this one. What HSE06 adds to the blank is taken from a blank with eight. No cell was tested for whether bonds still join the silica to the hafnia.", "check_against_measurements": "At this dose the method failed its check. With La, Al and Y, mean shifts from the blank were 0.37 V off, where predicting no shift gives 0.29, though the three came out in the measured order. From the stack with no layer, which wasn't the check's zero, they were 0.20 V off. The measured values were interpolated or scaled from other doses, and the other elements and quantities are unchecked at this one. Measured with Al alone, in other stacks: +40 mV for each 10¹⁴/cm² (Suarez-Segovia et al., IEEE Electron Device Letters), and +0.12 V for 0.56 nm of its oxide (Zheng et al., IEEE Transactions on Electron Devices, 2022).", "limits": "There is no silicon channel, gate metal or fixed charge, and the layer was put at the interface by hand. The potentials have no explicit long-range electrostatics. PET-MAD's energies favour large dipoles more than r²SCAN's do, so it probably exaggerates differences between layers. The slab's free faces can set its gap. The melt's height is fixed by an assumed volume for each oxide, which the added thickness mostly repeats.", "note": "This is one small glass. Its step scatters from glass to glass by 0.6 to 1.2 V, depending on the layer, so only the mean of many is a prediction. A state's shares are as the DFT code divides it among the atoms, and another division would give other shares.", "zero_of_the_shifts": "The blank only adds HfO₂ to HfO₂, which should shift nothing, yet its vacuum step lies 0.41 ± 0.05 V from that of the stack with no layer, for an unknown cause. So the zero of these shifts is unsure by about that much, and those from the blank were mostly more negative than the measured ones.", "threshold_shift_of_all_cells_V": {"mean": 0.295, "standard_error": 0.088, "cells": 125, "mean_from_the_stack_with_no_layer": 0.718}, "r2SCAN": {"vacuum_step_hafnia_less_silica_eV": 0.372, "slab_gap_eV": 2.721, "highest_filled_state_shares": {"O": 0.95, "Si": 0.0, "Hf": 0.05, "Al": 0.0}, "lowest_empty_state_shares": {"O": 0.53, "Si": 0.47, "Hf": 0.0, "Al": 0.0}, "threshold_shift_V": -2.242, "largest_force_left_eV_per_angstrom": 0.073, "dopants": {"Al": {"effective_coordination_number": 4.36, "oxygen_bond_angstrom": 1.814, "share_of_its_oxygens_on_Si": 0.35, "share_of_its_oxygens_on_Hf": 0.42}}, "Si_O_Si_bridges": 41, "oxygens_on_one_Si": 13, "O_O_bonds": 0}, "structure_from_the_learned_potentials": {"cell_angstrom": [10.5, 10.5, 29.0], "elements": "O Si Si O Si Si O O O O O O O O Si Si O Si O O Si O Si O O O O O O O O O Si Si Si Si O Si O O O O O O O O O Si Si Si O O Si O Si Si Si O O Si O Si O O O O O O O O Si O O O O Hf O Hf Hf O O Hf O O Hf O O O O O O O O O Hf O O O O Hf Hf O Hf Hf Hf O O Hf O Hf O O Hf Hf Hf O Hf O Hf Hf O Hf O O O O O O O O O O O O Hf O O Hf O O Hf Hf O O O O Al Al O Al O O Al Al O Al Al Al O O O Al O Al O O Al O Al O O O O O", "tags": "001111010100100111101010100001111000001110011111100001000101111000001001212112212111211222221112121212211222212222211212111111122121111222211212111111111111111111111111111111", "positions_angstrom": [[3.792, 8.636, 7.636], [7.759, 6.128, 5.904], [8.608, 0.989, 8.712], [4.76, 9.788, 12.251], [10.338, 8.854, 8.794], [1.844, 9.871, 11.075], [2.529, 9.743, 5.707], [3.911, 5.038, 9.792], [0.84, 8.974, 7.511], [9.648, 7.428, 8.862], [9.82, 1.981, 8.039], [0.315, 0.647, 6.019], [0.64, 9.302, 10.138], [5.934, 2.507, 5.613], [5.158, 8.145, 8.378], [5.199, 10.455, 13.68], [5.207, 3.38, 12.534], [3.08, 1.354, 9.04], [4.406, 1.355, 13.789], [5.305, 6.587, 7.995], [2.617, 4.177, 10.423], [7.894, 6.068, 7.514], [6.345, 6.35, 12.64], [7.062, 10.428, 5.567], [7.8, 3.083, 12.139], [6.581, 5.103, 5.455], [7.075, 1.338, 7.765], [5.059, 8.904, 5.33], [7.426, 7.683, 5.494], [4.969, 8.482, 9.943], [2.658, 8.373, 11.518], [5.942, 3.022, 10.079], [6.442, 3.682, 11.567], [0.003, 4.905, 6.042], [1.467, 10.311, 6.792], [2.9, 5.617, 5.836], [6.392, 8.9, 7.635], [5.436, 4.038, 5.921], [8.794, 2.508, 17.419], [4.971, 7.175, 12.227], [7.501, 1.092, 9.922], [0.161, 3.307, 5.889], [8.515, 2.015, 5.716], [6.532, 5.284, 11.41], [2.697, 3.648, 11.917], [9.381, 1.157, 13.44], [2.641, 2.824, 9.459], [8.297, 0.096, 14.19], [6.082, 1.738, 9.154], [7.073, 1.446, 6.147], [10.377, 5.223, 7.641], [4.625, 1.343, 8.345], [3.629, 8.592, 6.001], [9.012, 5.063, 9.861], [6.535, 8.962, 5.996], [9.963, 1.967, 6.419], [4.356, 5.309, 8.26], [1.306, 5.114, 10.342], [9.2, 5.596, 5.321], [4.669, 2.936, 13.976], [2.935, 0.226, 10.217], [4.407, 8.436, 11.474], [9.153, 10.004, 8.594], [1.372, 5.433, 5.368], [4.016, 4.548, 5.249], [2.956, 5.472, 7.462], [5.168, 4.098, 7.536], [2.117, 0.875, 7.866], [6.816, 0.202, 13.551], [3.246, 7.139, 5.429], [9.157, 5.873, 8.494], [8.928, 9.117, 14.188], [4.41, 7.371, 23.751], [10.245, 6.725, 11.925], [0.913, 10.185, 23.706], [6.723, 0.093, 19.247], [4.374, 8.728, 20.148], [0.912, 3.565, 22.216], [4.413, 8.817, 22.229], [2.41, 6.869, 18.614], [6.165, 4.98, 21.734], [2.788, 5.083, 19.358], [7.438, 6.043, 19.326], [5.681, 0.901, 17.153], [4.412, 3.564, 22.218], [8.744, 3.384, 15.036], [3.332, 1.551, 16.497], [6.164, 10.23, 21.744], [0.912, 4.931, 23.691], [7.91, 10.184, 23.705], [7.914, 4.932, 23.691], [2.663, 4.979, 21.735], [8.111, 3.747, 20.108], [8.201, 0.641, 15.723], [2.661, 9.597, 19.382], [7.91, 2.127, 23.747], [0.628, 8.241, 13.635], [7.91, 7.372, 23.749], [4.041, 6.442, 16.302], [6.161, 6.227, 23.321], [8.854, 6.835, 16.944], [4.41, 2.125, 23.749], [0.912, 8.818, 22.231], [10.002, 0.738, 17.078], [7.11, 2.291, 16.445], [2.663, 2.45, 21.934], [9.662, 7.704, 21.939], [7.912, 8.818, 22.23], [9.661, 10.231, 21.749], [6.244, 4.328, 19.52], [6.161, 7.704, 21.938], [2.662, 10.231, 21.746], [9.661, 6.225, 23.321], [9.66, 0.983, 23.33], [2.662, 6.226, 23.321], [0.984, 8.752, 20.208], [9.505, 5.146, 19.593], [0.912, 2.127, 23.745], [9.768, 9.065, 19.243], [6.162, 0.979, 23.328], [0.517, 10.449, 15.347], [5.561, 5.363, 15.917], [7.005, 6.532, 16.548], [3.315, 9.224, 17.41], [3.441, 0.868, 19.268], [0.656, 2.337, 16.792], [8.576, 0.209, 18.608], [9.661, 2.452, 21.935], [4.416, 10.183, 23.703], [9.532, 5.002, 17.481], [4.413, 4.93, 23.691], [4.855, 5.955, 19.317], [0.88, 4.427, 19.867], [1.456, 7.526, 16.01], [6.045, 7.551, 19.576], [9.663, 4.979, 21.733], [6.16, 2.451, 21.934], [7.911, 3.566, 22.216], [2.663, 7.705, 21.939], [4.29, 3.626, 20.016], [4.273, 2.288, 18.278], [2.662, 0.982, 23.328], [7.793, 8.844, 20.153], [0.912, 7.371, 23.75], [1.378, 2.353, 14.215], [6.158, 2.037, 19.27], [9.291, 7.534, 13.324], [1.735, 3.905, 13.354], [9.675, 7.095, 18.888], [9.064, 3.018, 13.329], [0.965, 4.467, 15.618], [5.848, 3.191, 15.091], [10.233, 5.102, 11.147], [4.221, 10.474, 16.451], [5.962, 5.662, 14.031], [2.186, 2.936, 15.987], [1.385, 7.187, 12.478], [0.985, 6.11, 15.058], [1.798, 5.802, 13.492], [9.604, 8.783, 16.922], [4.747, 9.66, 14.992], [2.9, 7.5, 17.05], [9.715, 6.703, 15.02], [0.69, 0.826, 13.806], [10.391, 3.957, 12.564], [6.131, 8.984, 18.243], [0.157, 8.709, 15.349], [3.378, 3.723, 14.608], [9.948, 3.632, 16.397], [0.715, 10.348, 18.392], [7.669, 7.229, 12.762], [6.008, 3.901, 17.495], [1.351, 0.126, 12.354], [2.95, 3.825, 17.729]]}, "structure_after_r2SCAN": {"cell_angstrom": [10.5, 10.5, 29.0], "elements": "O Si Si O Si Si O O O O O O O O Si Si O Si O O Si O Si O O O O O O O O O Si Si Si Si O Si O O O O O O O O O Si Si Si O O Si O Si Si Si O O Si O Si O O O O O O O O Si O O O O Hf O Hf Hf O O Hf O O Hf O O O O O O O O O Hf O O O O Hf Hf O Hf Hf Hf O O Hf O Hf O O Hf Hf Hf O Hf O Hf Hf O Hf O O O O O O O O O O O O Hf O O Hf O O Hf Hf O O O O Al Al O Al O O Al Al O Al Al Al O O O Al O Al O O Al O Al O O O O O", "tags": "001111010100100111101010100001111000001110011111100001000101111000001001212112212111211222221112121212211222212222211212111111122121111222211212111111111111111111111111111111", "positions_angstrom": [[3.792, 8.636, 7.636], [7.759, 6.128, 5.904], [8.616, 0.985, 8.735], [4.919, 9.86, 12.064], [10.352, 8.845, 8.798], [1.907, 9.893, 11.009], [2.529, 9.743, 5.707], [3.938, 5.05, 9.788], [0.84, 8.974, 7.511], [9.641, 7.432, 8.842], [9.82, 1.981, 8.039], [0.315, 0.647, 6.019], [0.696, 9.264, 10.12], [5.934, 2.507, 5.613], [5.158, 8.145, 8.378], [5.346, 10.54, 13.481], [5.271, 3.431, 12.302], [3.096, 1.369, 9.019], [4.483, 1.395, 13.544], [5.305, 6.587, 7.995], [2.638, 4.194, 10.397], [7.894, 6.068, 7.514], [6.454, 6.416, 12.418], [7.062, 10.428, 5.567], [7.883, 3.22, 11.946], [6.581, 5.103, 5.455], [7.075, 1.338, 7.765], [5.059, 8.904, 5.33], [7.426, 7.683, 5.494], [5.018, 8.493, 9.914], [2.738, 8.432, 11.464], [6.045, 3.111, 9.903], [6.515, 3.802, 11.378], [0.003, 4.905, 6.042], [1.467, 10.311, 6.792], [2.9, 5.617, 5.836], [6.392, 8.9, 7.635], [5.436, 4.038, 5.921], [9.041, 2.649, 17.216], [5.021, 7.214, 12.193], [7.485, 1.071, 9.917], [0.161, 3.307, 5.889], [8.515, 2.015, 5.716], [6.56, 5.4, 11.134], [2.711, 3.713, 11.892], [9.491, 1.253, 13.276], [2.665, 2.834, 9.44], [8.411, 0.202, 14.045], [6.087, 1.737, 9.131], [7.073, 1.446, 6.147], [10.377, 5.223, 7.641], [4.625, 1.343, 8.345], [3.629, 8.592, 6.001], [9.035, 5.046, 9.842], [6.535, 8.962, 5.996], [9.963, 1.967, 6.419], [4.356, 5.309, 8.26], [1.335, 5.12, 10.217], [9.2, 5.596, 5.321], [4.825, 2.956, 13.773], [3.005, 0.21, 10.147], [4.472, 8.475, 11.435], [9.182, 10.012, 8.625], [1.372, 5.433, 5.368], [4.016, 4.548, 5.249], [2.956, 5.472, 7.462], [5.168, 4.098, 7.536], [2.117, 0.875, 7.866], [6.947, 0.352, 13.373], [3.246, 7.139, 5.429], [9.157, 5.873, 8.494], [8.975, 9.203, 14.039], [4.705, 7.371, 23.35], [10.304, 6.767, 11.785], [1.207, 10.185, 23.305], [6.92, 0.123, 18.885], [4.652, 8.78, 19.749], [1.207, 3.565, 21.815], [4.707, 8.817, 21.828], [2.595, 6.763, 18.235], [6.459, 4.98, 21.334], [3.07, 5.075, 19.03], [7.686, 6.126, 18.676], [5.858, 0.878, 16.866], [4.706, 3.564, 21.817], [8.856, 3.451, 14.854], [3.507, 1.511, 16.254], [6.459, 10.23, 21.344], [1.206, 4.93, 23.29], [8.204, 10.184, 23.304], [8.209, 4.931, 23.29], [2.957, 4.979, 21.334], [8.385, 3.873, 19.736], [8.364, 0.733, 15.576], [2.911, 9.738, 19.095], [8.204, 2.127, 23.346], [0.658, 8.373, 13.419], [8.204, 7.371, 23.349], [4.158, 6.566, 15.888], [6.456, 6.226, 22.92], [8.859, 6.899, 16.835], [4.705, 2.125, 23.348], [1.207, 8.818, 21.83], [10.204, 0.878, 16.914], [7.301, 2.382, 16.319], [2.957, 2.45, 21.533], [9.957, 7.704, 21.538], [8.206, 8.818, 21.829], [9.955, 10.23, 21.348], [6.532, 4.408, 19.13], [6.456, 7.704, 21.537], [2.956, 10.231, 21.346], [9.956, 6.225, 22.92], [9.955, 0.983, 22.929], [2.956, 6.226, 22.92], [1.296, 8.734, 19.82], [9.878, 5.15, 19.222], [1.206, 2.127, 23.345], [10.023, 9.111, 18.977], [6.456, 0.979, 22.927], [0.599, 10.511, 15.183], [5.637, 5.409, 15.586], [7.09, 6.579, 16.133], [3.497, 9.242, 17.153], [3.908, 0.913, 19.021], [0.871, 2.462, 16.581], [8.796, 0.304, 18.396], [9.956, 2.452, 21.535], [4.71, 10.183, 23.302], [9.811, 5.14, 17.116], [4.708, 4.93, 23.29], [5.09, 5.995, 19.031], [1.178, 4.332, 19.528], [1.551, 7.639, 15.78], [6.287, 7.603, 19.177], [9.957, 4.979, 21.333], [6.455, 2.451, 21.534], [8.205, 3.566, 21.816], [2.957, 7.705, 21.538], [4.616, 3.62, 19.634], [4.545, 2.341, 17.911], [2.956, 0.981, 22.928], [8.027, 8.832, 19.764], [1.206, 7.371, 23.349], [1.6, 2.376, 14.082], [6.588, 2.181, 18.685], [9.345, 7.633, 13.156], [1.77, 4.028, 13.346], [9.952, 7.11, 18.707], [9.11, 3.089, 13.158], [1.086, 4.52, 15.208], [6.065, 3.095, 14.821], [10.301, 5.131, 11.076], [4.418, 10.457, 16.204], [6.21, 5.552, 13.726], [2.425, 2.922, 15.771], [1.428, 7.274, 12.335], [1.036, 6.226, 14.868], [1.909, 5.937, 13.325], [9.729, 8.821, 16.788], [4.909, 9.668, 14.738], [3.036, 7.547, 16.741], [9.792, 6.841, 14.843], [0.796, 0.921, 13.678], [10.471, 4.012, 12.476], [6.439, 9.0, 17.821], [0.193, 8.769, 15.169], [3.612, 3.793, 14.493], [10.135, 3.709, 16.112], [0.959, 10.495, 18.187], [7.738, 7.351, 12.516], [6.129, 4.036, 17.135], [1.415, 0.236, 12.218], [3.184, 3.832, 17.375]]}, "run_times": ["melt and quench of 2 cells with the learned potential PET-MAD, 64 runs (174 atoms): 3,056 to 6,190 s each on 4 vCPUs (AMD EPYC).", "r²SCAN relaxation, 128 runs (174 atoms): 103 to 1,002 s each on 16 vCPUs (AMD EPYC, Intel Xeon).", "HSE06 single point, 4 runs (174 atoms): 357 to 930 s each on 16 vCPUs (AMD EPYC, Intel Xeon)."]}